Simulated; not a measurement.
{"formula": "NiPtNbO6", "space_group": "P4_2nm", "property": "relaxed structure and formation energy", "method": {"name": "r²SCAN+U (U = 2.4 eV on Ni)", "program": "our DFT code", "known_error": "On oxides and halides with a U in our tests, it missed measured formation enthalpies by 0.03 eV per atom and volumes by 1% on average. Its competing phases and elements may have used any of our builds. Put on one zero, their energies agreed within 0.13 meV per atom in nine of ten, but about one magnetic run in fifty ended in another state."}, "notes": ["A learned potential took the relaxation's first steps, and DFT finished it. No distortion of lower symmetry was looked for, except any that an order of spins or orbitals brings, so the crystal may be unstable against one.", "The values with spin–orbit coupling rest on a further run, with no atom moved and the spins started along c. All the others leave it out. In our tests on six compounds, our DFT code and VASP differed by 0.01 eV per atom on average in the coupling's effect on the formation energy.", "The hull is built from a list of measured and predicted phases of these elements, in the same method. Most of those were relaxed by a learned potential and then loosely by DFT, which in a few left the potential's cell as it was.", "The energies of the metals with a U, and of O₂, F₂ and Cl₂, each have a shift that is fitted to measured formation enthalpies.", "The states at the Fermi level are averaged over about 0.1 eV.", "A label such as O1 counts that element's sites, in the structure's order.", "Our list of phases has no other structure of this formula, so none was compared.", "r²SCAN+U can choose the wrong magnetic order, or give one to a crystal that really has none."], "caution": "Some of these results are doubtful; see the notes after them.", "values": {"formation_energy_eV_per_atom": -1.644, "energy_above_hull_meV_per_atom": 61, "band_gap_eV": 0.0, "states_at_fermi_level_per_eV_per_atom": 0.3, "unenhanced_sommerfeld_coefficient_mJ_per_K2_per_mol_of_atoms": 0.72, "density_g_per_cm3": 7.4, "volume_Å3_per_atom": 11.04, "magnetic_order": "ferromagnetic", "kind_of_order_is_decided_in_this_method": false, "net_moment_μB_per_formula_unit": 2.97, "formation_energy_with_spin_orbit_eV_per_atom": -1.66, "band_gap_with_spin_orbit_eV": 0.0, "states_at_fermi_level_with_spin_orbit_per_eV_per_atom": 0.43, "dimensions_of_bonding": 3, "is_polar": true, "nearest_neighbours_Å": {"Nb–O": 1.95, "Pt–O": 1.95, "Ni–O": 2.02}, "neighbours": {"Ni": "6 O (2 at 2.02, 2 at 2.04 and 2 at 2.08 Å) [NiO₆ octahedron, angles 79 to 100°]", "Pt": "6 O (2 at 1.95, 2 at 1.97 and 2 at 1.99 Å) [PtO₆ octahedron, angles 78 to 100°]", "Nb": "6 O (2 at 1.95, 2 at 2.00 and 2 at 2.01 Å) [NbO₆ octahedron, angles 77 to 98°]", "O1": "1 Pt at 1.99 Å, 1 Nb at 2.00 Å and 1 Ni at 2.04 Å", "O2": "1 Pt at 1.97 Å, 1 Nb at 2.01 Å and 1 Ni at 2.02 Å", "O3": "1 Nb at 1.95 Å, 1 Pt at 1.95 Å and 1 Ni at 2.08 Å"}, "shortest_distances_of_other_pairs_Å": {"Ni–Nb": 3.0, "Ni–Pt": 3.06, "Pt–Nb": 3.11}, "lowest_mixture_of_other_formulas": [{"formula": "NiNb2O6", "space_group": "Pbcn", "share_of_atoms": 0.5, "formation_energy_eV_per_atom": -2.65, "structure_is_from": "the Materials Project"}, {"formula": "PtO2", "space_group": "Pnnm", "share_of_atoms": 0.333, "formation_energy_eV_per_atom": -0.724, "structure_is_from": "the Materials Project"}, {"formula": "Ni7O8", "space_group": "Fm-3m", "share_of_atoms": 0.119, "formation_energy_eV_per_atom": -1.166, "structure_is_from": "our own calculations"}, {"formula": "O2", "share_of_atoms": 0.048}], "energy_above_that_mixture_meV_per_atom": 61}, "structure": {"cell": {"a": 4.657, "c": 9.166}, "sites": [["Ni", "2a", 0, 0, 0], ["Pt", "2a", 0, 0, 0.3338], ["Nb", "2a", 0, 0, 0.673], ["O", "4c", 0.1902, 0.1902, 0.5024], ["O", "4c", 0.1948, 0.1948, 0.1706], ["O", "4c", 0.2038, 0.2038, 0.8273]], "relaxed_in": "r²SCAN+U (U = 2.4 eV on Ni)", "before_relaxation": {"source": "a calculated one from the Alexandria database", "space_group": "P4_2nm", "cell": {"a": 4.723, "c": 9.298}, "sites": [["Ni", "2a", 0, 0, 0], ["Pt", "2a", 0, 0, 0.333], ["Nb", "2a", 0, 0, 0.673], ["O", "4c", 0.1892, 0.1892, 0.5015], ["O", "4c", 0.1945, 0.1945, 0.1699], ["O", "4c", 0.2046, 0.2046, 0.8261]]}}, "notes_on_the_results": {"notes": ["Through its 6 O, Ni shares edges with 1 Pt and 1 Nb, and corners with 4 Pt and 4 Nb. Through its 6 O, Pt shares edges with 1 Ni and 1 Nb, and corners with 4 Ni and 4 Nb. Through its 6 O, Nb shares edges with 1 Ni and 1 Pt, and corners with 4 Ni and 4 Pt.", "The formation energy is relative to Ni's fitted energy, fcc Pt, bcc Nb and O₂'s fitted energy.", "The magnetic order is undecided, since the lowest states are too close to rank with confidence.", "Occupations of the d shells' natural orbitals, out of 1 for each spin, with U = 2.4 eV on Ni: Ni, majority 1.00 × 2, 0.99 × 3 and minority 0.99, 0.97, 0.96, 0.16 × 2.", "The electrons with a U may settle in several states, and this is the lowest that a search found in this cell.", "The crystal comes out as a metal with its U, which suits insulators: a U favours moments, and an order of charges or orbitals that would open a gap can be missed."]}, "run_times": {"relaxation_and_ground_state": ["The learned potential PET-OMat, first guess at the structure, which DFT may not use (18 atoms): 8 s on 4 vCPUs (AMD EPYC).", "Our DFT code, r²SCAN+U single point, 10 runs (18 atoms): from 15 s (32 k-points, spin-polarised, light settings) to 2.7 min (128 k-points, spin-polarised, light settings) on 4 vCPUs (AMD EPYC), summing to 6.3 min.", "Our DFT code, r²SCAN+U single point, 16 runs (spin-polarised): from 22 s (36 atoms, 75 k-points, light settings) to 1.8 min (36 atoms, 256 k-points) on 16 vCPUs (AMD EPYC), summing to 11 min.", "Our DFT code, r²SCAN+U search for the lowest filling of the orbitals, 2 runs (18 atoms, 18 k-points, spin-polarised, light settings): 18 to 60 s each on 4 vCPUs (AMD EPYC).", "Our DFT code, r²SCAN+U relaxation, 6 runs (spin-polarised): from 21 s (18 atoms, 192 k-points, 2 steps) to 2.2 min (36 atoms, 120 k-points, 9 steps) on 16 vCPUs (AMD EPYC), summing to 5.3 min.", "Our DFT code, r²SCAN+U single point with band energies, 2 runs (18 atoms, 512 k-points, spin-polarised): 27 s (bands at 12 k-points) and 42 s (bands at 121 k-points) on 16 vCPUs (AMD EPYC).", "Our DFT code, r²SCAN+U single point with density of states (18 atoms, 128 k-points, 1,024-point k-mesh for the density of states, spin-polarised): 30 s on 16 vCPUs (AMD EPYC).", "Our DFT code, r²SCAN+U+SOC single point with density of states (18 atoms, 128 k-points, 1,024-point k-mesh for the density of states): 54 s on 16 vCPUs (AMD EPYC).", "Together these used 5.4 vCPU-hours."]}}